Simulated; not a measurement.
{"material": "amorphous SiO₂/largely crystalline HfO₂ with an oxide layer of 75% B and 25% P", "family": "dipole layers between amorphous silica and largely crystalline hafnia", "design": {"dopant": "P", "codopant": "B", "share": 75}, "added_cations_1e14_per_cm2": {"B": 5.44, "P": 1.81}, "method": "Learned potentials made this structure. NEP89 quenched the two films, and PET-MAD relaxed them, and then, with every mass set to 25 u, melted the middle of the stack at 5000 K, held it at 3200 K for 4.5 ps, cooled it to 1400 K in 9 ps and then to 100 K, and relaxed it. r²SCAN at 500 eV (PAW, Γ point, dipole correction) then relaxed it for up to 12 steps, towards 0.12 eV/Å. Atoms tagged 0 stayed where the potentials put them, and those tagged 2 moved as one body. The undoped stacks' and crystalline oxides' values were calculated beforehand in the DFT code, with the same PAW files. A threshold shift is the vacuum step of a blank, which is the same stack with a layer of HfO₂, less this stack's. In trials with P alone, no chain of bonds joined the silica to the hafnia in 3 of 16 cells. The shift of such a cell is that of two separate faces with the oxide between them, and not of a bonded gate stack.", "check_against_measurements": "This method missed its check: for six elements, differences between mean shifts were 0.32 V off, where 0.25 was allowed and predicting no change gives 0.44. That supports a large change's direction, and not its size. The other quantities are unchecked. No measured shift was compared for B. No measured shift was compared for P.", "limits": "There is no silicon channel, gate metal or fixed charge, and the layer was put at the interface by hand. The potentials have no explicit long-range electrostatics. PET-MAD's energies favour large dipoles more than r²SCAN's do, so it probably exaggerates differences between layers. The slab's free faces can set its gap. The melt's height is fixed by an assumed volume for each oxide, which the added thickness mostly repeats.", "note": "This is one small glass. Its step scatters from glass to glass by 0.6 to 1.2 V, depending on the layer, so only the mean of many is a prediction. A state's shares are as the DFT code divides it among the atoms, and another division would give other shares.", "zero_of_the_shifts": "The blank only adds HfO₂ to HfO₂, which should shift nothing, yet its vacuum step lies 0.26 ± 0.05 V from that of the stack with no layer, for an unknown cause. So the zero of these shifts is unsure by about that much, and those from the blank were mostly more negative than the measured ones.", "threshold_shift_of_all_cells_V": {"mean": -0.31, "standard_error": 0.099, "cells": 124, "mean_from_the_stack_with_no_layer": -0.061}, "r2SCAN": {"vacuum_step_hafnia_less_silica_eV": -0.666, "slab_gap_eV": 4.014, "highest_filled_state_shares": {"O": 0.94, "Si": 0.0, "Hf": 0.06, "B": 0.0, "P": 0.0}, "lowest_empty_state_shares": {"O": 0.4, "Si": 0.0, "Hf": 0.6, "B": 0.0, "P": 0.0}, "threshold_shift_V": 0.212, "largest_force_left_eV_per_angstrom": 0.092, "dopants": {"B": {"effective_coordination_number": 2.99, "oxygen_bond_angstrom": 1.37, "share_of_its_oxygens_on_Si": 0.38, "share_of_its_oxygens_on_Hf": 0.44}, "P": {"effective_coordination_number": 3.93, "oxygen_bond_angstrom": 1.539, "share_of_its_oxygens_on_Si": 0.25, "share_of_its_oxygens_on_Hf": 0.5}}, "Si_O_Si_bridges": 42, "oxygens_on_one_Si": 12, "O_O_bonds": 0}, "structure_from_the_learned_potentials": {"cell_angstrom": [10.5, 10.5, 29.0], "elements": "O O Si Si Si O O O Si O O Si O O Si O Si O Si Si O O O O O Si O Si O O O O Si O Si Si O O Si O O O O Si O O O O O O Si O O Si O O O O O O Si O Si O Si Si O O O Si Si O O O O O O O Hf O O Hf O Hf O Hf Hf O Hf O Hf Hf O O Hf O O O Hf O O O O O O Hf O O Hf O O Hf O O Hf O Hf O Hf O Hf Hf Hf O Hf O Hf O O O Hf O O O O O O O O O Hf O O Hf B O B P O B B O O O B O O O B P O O O O O O", "tags": "1110001110011001101110100001111000000010001001111010111100111110101110002211112111212211122112112221222112211121111121111221221112121211221111121111111111111111111111", "positions_angstrom": [[5.433, 8.487, 10.363], [9.071, 0.456, 10.81], [0.855, 6.472, 11.154], [5.177, 0.056, 6.822], [10.236, 8.836, 7.208], [8.065, 0.122, 8.521], [3.362, 5.737, 13.38], [0.928, 0.928, 10.363], [6.037, 8.015, 11.817], [1.141, 4.42, 7.601], [4.697, 5.555, 5.641], [4.746, 1.956, 10.828], [9.797, 2.333, 12.244], [2.021, 5.082, 5.236], [1.091, 3.98, 6.035], [1.222, 7.906, 11.844], [2.513, 8.701, 15.684], [6.965, 6.523, 6.784], [8.964, 9.881, 9.628], [4.839, 4.285, 9.351], [1.304, 6.314, 9.583], [5.476, 10.496, 8.385], [8.008, 6.595, 9.179], [4.266, 1.364, 6.423], [8.49, 2.088, 6.792], [3.159, 6.142, 5.767], [2.283, 10.496, 5.451], [4.882, 9.901, 9.791], [3.253, 4.645, 9.247], [3.147, 1.88, 10.571], [5.576, 4.914, 10.667], [9.384, 10.019, 6.412], [2.674, 8.983, 5.965], [4.204, 9.258, 6.542], [2.622, 1.268, 6.435], [8.585, 3.684, 6.448], [8.774, 4.814, 7.629], [2.877, 6.382, 7.354], [2.352, 0.81, 9.624], [6.706, 0.15, 6.215], [2.934, 7.616, 5.083], [1.292, 8.655, 6.796], [0.469, 10.343, 12.696], [8.154, 0.487, 6.943], [1.854, 2.555, 5.856], [7.165, 6.85, 11.652], [5.221, 2.793, 12.122], [4.874, 7.34, 12.716], [5.209, 2.713, 9.475], [9.471, 7.399, 7.015], [7.268, 9.487, 14.07], [7.084, 4.106, 5.857], [7.724, 3.698, 11.987], [10.374, 0.928, 11.607], [6.641, 9.287, 12.602], [5.073, 3.407, 18.773], [10.009, 3.853, 5.602], [5.543, 4.683, 8.005], [2.323, 8.927, 14.055], [9.738, 6.364, 11.184], [8.398, 7.067, 10.646], [5.673, 5.128, 13.228], [0.976, 8.845, 13.163], [2.164, 1.002, 7.995], [6.137, 4.152, 12.021], [2.068, 5.464, 8.417], [10.359, 8.132, 14.136], [3.238, 9.927, 9.731], [5.359, 0.482, 10.903], [8.352, 6.4, 7.647], [6.032, 5.204, 6.531], [10.206, 9.215, 8.788], [9.328, 3.409, 22.272], [1.822, 10.27, 21.654], [1.931, 1.848, 20.312], [9.708, 3.502, 18.264], [9.356, 1.579, 15.79], [4.334, 1.392, 17.21], [3.264, 8.67, 22.102], [9.148, 6.956, 18.776], [7.607, 4.398, 20.281], [8.708, 8.886, 18.325], [9.906, 8.753, 23.917], [5.716, 3.689, 20.83], [1.853, 1.675, 23.578], [3.034, 1.633, 21.916], [3.341, 2.083, 18.772], [4.831, 5.665, 21.026], [5.57, 3.068, 16.839], [4.082, 3.452, 22.068], [8.639, 1.49, 22.068], [0.628, 0.266, 19.857], [9.864, 1.819, 20.304], [6.763, 4.826, 22.813], [5.993, 0.239, 20.958], [4.529, 1.632, 20.355], [9.719, 7.103, 22.031], [7.165, 7.816, 23.844], [5.89, 6.69, 22.892], [7.554, 9.064, 20.193], [9.833, 10.245, 21.777], [1.457, 3.625, 21.779], [1.934, 8.721, 23.732], [6.693, 2.157, 21.761], [0.002, 8.891, 19.565], [0.579, 6.996, 23.492], [1.676, 6.885, 21.794], [9.649, 0.261, 18.081], [6.009, 7.737, 19.778], [1.499, 6.348, 18.636], [1.845, 5.1, 23.802], [0.641, 0.911, 16.457], [4.87, 9.577, 19.288], [8.149, 2.476, 13.95], [8.294, 1.871, 18.038], [7.238, 1.119, 19.487], [8.672, 5.313, 22.033], [7.409, 3.721, 17.405], [0.654, 3.424, 19.694], [6.144, 9.856, 15.114], [0.415, 7.02, 20.01], [2.976, 5.246, 22.093], [0.464, 3.458, 23.473], [6.794, 1.346, 16.796], [8.335, 8.613, 22.438], [9.848, 1.493, 23.76], [5.503, 10.122, 16.927], [10.091, 5.128, 20.32], [4.25, 3.088, 15.148], [7.332, 10.406, 22.436], [2.851, 5.759, 17.362], [9.869, 5.284, 23.813], [3.89, 9.204, 16.328], [5.349, 8.461, 21.655], [7.336, 6.914, 21.358], [1.328, 9.629, 16.314], [3.894, 6.836, 23.154], [4.26, 0.094, 22.34], [6.752, 8.756, 17.82], [2.645, 10.383, 18.959], [8.426, 5.046, 18.611], [3.002, 8.363, 20.133], [2.449, 3.969, 18.88], [0.64, 10.343, 23.366], [3.47, 9.425, 19.41], [1.224, 1.761, 18.117], [5.396, 5.996, 17.819], [2.738, 3.235, 15.062], [9.286, 8.651, 16.388], [2.362, 4.914, 13.003], [8.556, 2.831, 12.688], [8.426, 0.133, 14.12], [4.967, 5.165, 16.823], [2.274, 4.262, 16.098], [8.625, 1.385, 14.642], [4.435, 6.815, 18.36], [1.464, 5.238, 12.033], [7.937, 8.023, 14.425], [4.661, 6.06, 13.108], [9.267, 7.666, 15.193], [2.228, 3.681, 13.637], [9.37, 6.252, 15.583], [1.97, 1.923, 15.298], [8.427, 8.664, 10.515], [6.613, 6.122, 18.428], [2.386, 7.134, 16.067]]}, "structure_after_r2SCAN": {"cell_angstrom": [10.5, 10.5, 29.0], "elements": "O O Si Si Si O O O Si O O Si O O Si O Si O Si Si O O O O O Si O Si O O O O Si O Si Si O O Si O O O O Si O O O O O O Si O O Si O O O O O O Si O Si O Si Si O O O Si Si O O O O O O O Hf O O Hf O Hf O Hf Hf O Hf O Hf Hf O O Hf O O O Hf O O O O O O Hf O O Hf O O Hf O O Hf O Hf O Hf O Hf Hf Hf O Hf O Hf O O O Hf O O O O O O O O O Hf O O Hf B O B P O B B O O O B O O O B P O O O O O O", "tags": "1110001110011001101110100001111000000010001001111010111100111110101110002211112111212211122112112221222112211121111121111221221112121211221111121111111111111111111111", "positions_angstrom": [[5.386, 8.462, 10.282], [9.036, 0.508, 10.761], [0.806, 6.586, 11.068], [5.177, 0.056, 6.822], [10.236, 8.836, 7.208], [8.065, 0.122, 8.521], [3.387, 5.639, 13.455], [0.911, 0.953, 10.357], [5.952, 7.987, 11.746], [1.141, 4.42, 7.601], [4.697, 5.555, 5.641], [4.744, 1.962, 10.818], [9.755, 2.445, 12.128], [2.021, 5.082, 5.236], [1.091, 3.98, 6.035], [1.037, 8.056, 11.741], [2.326, 8.831, 15.581], [6.965, 6.523, 6.784], [8.961, 9.883, 9.627], [4.806, 4.288, 9.333], [1.281, 6.385, 9.512], [5.476, 10.496, 8.385], [7.971, 6.643, 9.159], [4.266, 1.364, 6.423], [8.49, 2.088, 6.792], [3.159, 6.142, 5.767], [2.283, 10.496, 5.451], [4.852, 9.903, 9.772], [3.22, 4.627, 9.239], [3.141, 1.885, 10.573], [5.489, 4.958, 10.648], [9.384, 10.019, 6.412], [2.674, 8.983, 5.965], [4.204, 9.258, 6.542], [2.622, 1.268, 6.435], [8.585, 3.684, 6.448], [8.774, 4.814, 7.629], [2.877, 6.382, 7.354], [2.339, 0.823, 9.627], [6.706, 0.15, 6.215], [2.934, 7.616, 5.083], [1.292, 8.655, 6.796], [0.316, 10.451, 12.709], [8.154, 0.487, 6.943], [1.854, 2.555, 5.856], [7.121, 6.861, 11.615], [5.25, 2.814, 12.088], [4.773, 7.293, 12.608], [5.193, 2.722, 9.462], [9.471, 7.399, 7.015], [7.073, 9.547, 13.988], [7.084, 4.106, 5.857], [7.715, 3.819, 11.81], [10.318, 1.013, 11.562], [6.49, 9.287, 12.516], [4.796, 3.699, 18.54], [10.009, 3.853, 5.602], [5.543, 4.683, 8.005], [2.175, 9.019, 13.948], [9.705, 6.344, 11.129], [8.369, 7.08, 10.634], [5.696, 5.151, 13.204], [0.804, 8.933, 13.104], [2.164, 1.002, 7.995], [6.121, 4.2, 11.964], [2.068, 5.464, 8.417], [10.191, 8.181, 14.069], [3.211, 9.933, 9.725], [5.334, 0.481, 10.881], [8.352, 6.4, 7.647], [6.032, 5.204, 6.531], [10.206, 9.215, 8.788], [9.072, 3.691, 22.05], [1.566, 10.552, 21.432], [1.654, 2.128, 20.103], [9.437, 3.755, 18.044], [9.151, 1.727, 15.604], [4.108, 1.629, 17.046], [3.008, 8.952, 21.88], [8.87, 7.24, 18.624], [7.34, 4.699, 20.016], [8.444, 9.162, 18.195], [9.65, 9.036, 23.695], [5.463, 3.98, 20.586], [1.596, 1.957, 23.356], [2.777, 1.916, 21.694], [3.065, 2.351, 18.557], [4.6, 5.978, 20.781], [5.323, 3.308, 16.608], [3.826, 3.734, 21.846], [8.383, 1.773, 21.846], [0.361, 0.534, 19.672], [9.584, 2.091, 20.088], [6.507, 5.108, 22.591], [5.737, 0.505, 20.72], [4.259, 1.906, 20.132], [9.463, 7.386, 21.809], [6.909, 8.099, 23.622], [5.634, 6.972, 22.67], [7.288, 9.326, 20.019], [9.577, 10.527, 21.555], [1.201, 3.908, 21.557], [1.677, 9.004, 23.51], [6.456, 2.429, 21.459], [-0.243, 9.16, 19.392], [0.323, 7.278, 23.27], [1.42, 7.168, 21.572], [9.411, 0.512, 17.906], [5.728, 7.953, 19.572], [1.253, 6.634, 18.421], [1.589, 5.383, 23.58], [0.411, 1.028, 16.305], [4.611, 9.833, 19.052], [7.984, 2.531, 13.72], [8.041, 2.127, 17.759], [6.937, 1.324, 19.16], [8.416, 5.596, 21.811], [7.152, 3.963, 17.164], [0.365, 3.687, 19.49], [5.93, 9.941, 14.994], [0.161, 7.28, 19.794], [2.72, 5.528, 21.871], [0.208, 3.74, 23.251], [6.558, 1.592, 16.492], [8.079, 8.895, 22.216], [9.592, 1.775, 23.538], [5.273, 10.361, 16.78], [9.837, 5.394, 20.106], [4.035, 3.175, 14.904], [7.076, 10.689, 22.214], [2.617, 5.897, 17.225], [9.613, 5.566, 23.591], [3.678, 9.373, 16.239], [5.093, 8.744, 21.433], [7.076, 7.187, 21.142], [1.126, 9.753, 16.184], [3.638, 7.119, 22.932], [4.004, 0.376, 22.118], [6.508, 8.98, 17.664], [2.381, 10.661, 18.764], [8.178, 5.328, 18.332], [2.759, 8.631, 19.915], [2.182, 4.257, 18.737], [0.384, 10.625, 23.144], [3.214, 9.696, 19.186], [0.974, 2.027, 17.885], [5.162, 6.234, 17.549], [2.52, 3.3, 14.925], [9.088, 8.905, 16.258], [2.303, 5.012, 12.962], [8.499, 2.925, 12.52], [8.219, 0.201, 14.012], [4.74, 5.401, 16.55], [2.117, 4.284, 16.03], [8.419, 1.469, 14.472], [4.185, 7.009, 18.143], [1.54, 5.446, 11.938], [7.761, 8.093, 14.362], [4.639, 6.034, 13.088], [9.085, 7.818, 15.163], [1.934, 3.811, 13.553], [9.172, 6.438, 15.684], [1.769, 1.979, 15.125], [8.46, 8.678, 10.552], [6.38, 6.382, 18.141], [2.18, 7.256, 15.904]]}, "run_times": ["melt and quench of 2 cells with the learned potential PET-MAD, 64 runs (166 atoms): 1,981 to 5,864 s each on 4 vCPUs (AMD EPYC, Intel Xeon).", "r²SCAN relaxation, 127 runs (166 atoms): 99 to 917 s each on 16 vCPUs (AMD EPYC, Intel Xeon).", "HSE06 single point, 4 runs (166 atoms): 399 to 1,049 s each on 16 vCPUs (AMD EPYC, Intel Xeon)."]}